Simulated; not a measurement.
{"formula": "NaTi3Bi5", "space_group": "P6/mmm", "property": "optical response and colour of a metal", "method": {"name": "r²SCAN+rVV10", "program": "dft", "known_error": "In our tests on 21 metals, its reflectance near 633 nm missed the measured one by 4 percentage points in the median, but by 19 to 28 in copper, TiN and AuAl₂, and in an earlier test by 38 in VN."}, "notes": ["The spectrum is that of independent particles, without local fields or spin–orbit coupling. The free electrons' damping isn't calculated, but taken as 0.1 eV. The transitions between bands are smeared by 0.1 eV, and their lifetimes, which would smooth peaks and dips, are left out.", "A reflectance is a flat surface's at normal incidence, and the colour is that of its mirror reflection in daylight. They and ε are means over polarisations. The film is free-standing and has that mean ε, and the sunlight is AM1.5G. The sphere is far smaller than the wavelength, and a value for a range is a mean over photon energy. The dip is the lowest clear local minimum from 390 to 750 nm, and its place is only rough.", "The lowest plasmon is taken as the first energy at which ε₁ rises through zero with an ε₂ under 2, or under 5 if that zero is sharp. The strongest peak of energy loss can lie far higher. Over 8 eV ε₁ often grazes zero, so the plasmon can be many eV wide, and another zero could have counted. Its energy hasn't been tested against measurement."], "values": {"unscreened_plasma_energy_of_free_electrons_eV": 3.74, "least_unscreened_plasma_energy_over_polarisations_eV": 1.42, "polarisation_of_plasmon_and_onset": "across c", "lowest_plasmon_eV": 14.68, "interband_onset_eV": null, "reflectance_percent": {"450 nm": 44, "550 nm": 44, "633 nm": 41, "650 nm": 40}, "permittivity_at_633_nm": {"ε1": 6.3, "ε2": 12}, "dip_in_reflectance": {"wavelength_nm": 660, "reflectance_percent": 40}, "interband_ε2": {"0.5 eV": 37, "0.75 eV": 26, "1 eV": 20, "1.25 eV": 21, "1.5 eV": 11, "2 eV": 12, "3 eV": 11, "5 eV": 7.9}, "colour_CIELAB": {"L*": 72, "a*": -2, "b*": 0, "C*": 2}, "sunlight_absorbed_by_an_opaque_piece_percent": 50, "daylight_through_a_10_nm_film_percent": 32, "width_of_hyperbolic_range_eV": 0.0, "absorption_of_a_small_sphere_in_water_um2_per_um3": {"400 to 700 nm": 16, "700 to 1350 nm": 6.7}, "mean_interband_ε2_from_800_to_2500_nm": 23}, "structure": {"cell": {"a": 5.726, "c": 9.001}, "sites": [["Na", "1a", 0, 0, 0], ["Ti", "3g", 0.5, 0, 0.5], ["Bi", "1b", 0, 0, 0.5], ["Bi", "4h", "1/3", "2/3", 0.2253]], "relaxed_in": "r²SCAN+rVV10", "starting_structure": "a calculated one from the Open Quantum Materials Database"}, "ground_state": {"method": "r²SCAN+rVV10", "program": "dft", "energy_above_hull_meV_per_atom": 42, "magnetic_order": "none"}, "notes_on_the_results": {"notes": ["The free electrons' plasma energy is 3.74 eV (4.5 across c and 1.4 along c). The plasmon is given for light polarised across c, where the crystal conducts best. That polarisation's ε₁ first rises through zero at 1.79 eV, but with an ε₂ of 9.3 that is too damped to count as a plasmon. The lowest zero that is sharp, or has little loss, is the plasmon at 14.68 eV.", "Up to 8 eV, the mean ε₂ of the transitions between bands has local peaks of 40 at 0.6 eV and 14 at 2.3 eV. For light polarised across c, the ε₂ of the transitions between bands is already over 1 at 0.3 eV, the lowest energy that is looked at, so no onset is given. A clear window, in which it stays under 1 just above the plasmon, is looked for only where the plasmon lies under 5 eV.", "Between 0.5 and 5 eV, a small sphere of it in water absorbs with its most prominent peak at 1.71 eV, where its cross-section for each volume is 15 μm² per μm³ and ε is −2.5 + 9.1i for the polarisation that absorbs most. By 5 eV that cross-section has risen further, to 67. The sphere's plasmon needs ε₁ near −3.5 and a small ε₂.", "From 0.3 eV, the lowest energy that is looked at, to 1.78 eV, ε₁ is negative for one polarisation and positive for another, and that is the widest of several such stretches. But to count as hyperbolic it has to be larger in size than ε₂ in both, and no such range is 0.05 eV wide. Within that stretch it comes nearest at 0.39 eV, where ε is −68 + 67i across c and 8.3 + 8.8i along c.", "The remaining notes are on the crystal's structure and ground state.", "Spin–orbit coupling takes the ground state's density of states at the Fermi level from 0.46 to 0.57 per eV per atom."]}, "run_times": {"this_property": ["r²SCAN+rVV10 single point with independent-particle optics (9 atoms, 320 k-points, 147 bands, k·p interpolation between the k-points): 49 s on 4 vCPUs (AMD EPYC)."]}}